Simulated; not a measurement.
{"what": "The passage of one Au atom through monolayer 1H-WS₂ with O in place of one S of the upper face.", "series": ["Metals through monolayer 1H-WS₂ with O in place of one S of the upper face (the metal changes)", "Au through openings in monolayer 1H-WS₂ (the opening changes)", "Au through sheets with O in place of one chalcogen of the upper face (the sheet changes)"], "method": "Plane-wave PAW DFT in our DFT code, with a smooth cutoff about 540 eV, Gaussian smearing of 0.01 eV, a dipole correction and a search for lower electronic states at each minimum and top. Structures, and every value that names no other method, are from r²SCAN+rVV10 on Γ alone, at its own lattice constant. The values of HSE06+rVV10, rev-vdW-DF2, RPBE are single points at those structures, and not their own minima or saddles. HSE06's rVV10 has our DFT code's own fitted damping. RPBE has no dispersion. Each value under energies includes the change that r²SCAN+rVV10 gave on a Γ-centred 3×3 k-mesh. The periodic cell is neutral, with one guest, and the sheet free-standing, with no substrate, metal film or field. Energies are static, with no zero-point or thermal terms, and with collinear spin and no spin–orbit coupling.", "search": "The learned potential PET-MAD-S 1.6 proposed the structures: it dropped the atom on up to ten spots of each face (or of one, where they're alike) and put it at 16 random places in the sheet, all within 2.4 Å of the defect's middle, and relaxed 11 ways through, of which 3 had their minima relaxed in DFT. The minima and tops given here were then relaxed in r²SCAN+rVV10, with every atom free and the cell fixed, the tops by a climbing elastic band. The atom was also dropped into the widest channel in r²SCAN+rVV10 itself. The path is the lowest over all those hops, which may be joined through copies by symmetry. Hops that looked far lower than the highest weren't climbed. No path was tried on which the atom stays behind in place of one of the sheet's, so a lower route may exist. The landings and the path were chosen on the coarser k-mesh. In choosing the deepest minimum, two more within 0.15 eV of the lowest were also compared on the finer one.", "lab_check": "The barriers are unchecked, as we found no measured one for a metal's passage through a known opening. Against related measurements, mostly on supported sheets or bulk crystals, r²SCAN+rVV10 missed two of our marks. Taking a top under the free atom's energy plus 0.3 eV as passable, it gave 4 of 5 reported outcomes (3 of them inferred with DFT's help), but not the only one that was blocked, Au at bilayer silica. For K on graphene it gave a binding 46% (0.46 eV) stronger, and a height just over 7% lower, than those on graphite, against marks of 25% and 7%. It met our marks on 6 bond lengths in graphene's holes (1.2% off on average; 4 are EXAFS fits of N-doped carbon powders) and on adatoms' sites and magnetism (5 of 6 right, but not Co's site).", "known_errors": "The search can miss a lower path or minimum. A second one, with other random starts and twice the effort, moved 5 of 58 random cases' barriers by over 0.1 eV: one down by 0.4 eV (53%), and four up by 8 to 14%. Another learned potential led DFT to a barrier over 0.1 eV lower in 2 of 27 (by 4 to 5%), and to such a deeper minimum in 1 of 28 (by 7% of its binding). Cells about twice as large moved 10 barriers by 0.05 eV on average (1.5% of their mean, but 45% of the smallest), and their binding energies by up to 7%, though the cases that depend most on the k-mesh weren't among them. In 4 cases VASP, on the same structures, differed by up to 0.02 eV in the barrier (at most 8%) and up to 0.13 eV in the binding energy (29% of that one).", "definitions": "A minimum counts if the guest has pulled none of the sheet's atoms from its place and lies within 3.2 Å of the defect's axis, or else only where no other was found. A landing is the lowest such one that an atom dropped from that side relaxed into, which can lie within the sheet, or at which the proposed paths stopped at over 2.1 Å from the middle on that side, if the way from there has the same top. A barrier is the path's top over that landing, so it leaves out the energy to get away again afterwards. The binding energy is the free atom's and the empty sheet's, less that of the deepest minimum that counts, which needn't lie on the path. A height is over the sheet's middle plane, as that lies about the atom. The solid metal is fcc Au.", "empty_sheet": {"cell": "W27S53O1", "unstrained_lattice_constant_A": 3.17, "faces_are_alike": false, "widest_straight_channel_radius_to_the_nuclei_A": 1.78, "cell_moment_muB": {"r²SCAN+rVV10": 0.0, "HSE06+rVV10": 0.0, "rev-vdW-DF2": 0.0, "RPBE": 0.0}, "highest_filled_and_lowest_empty_level_from_the_upper_vacuum_eV": {"r²SCAN+rVV10": [-5.95, -4.04], "HSE06+rVV10": [-6.23, -3.89]}, "about": "This is the lowest form that was found from starts near the plain cut. One whose atoms have hopped to other sites could be lower.", "largest_move_as_the_opening_relaxed_A": 0.17}, "free_atom_moment_muB": {"r²SCAN+rVV10": 1.0, "HSE06+rVV10": 1.0, "rev-vdW-DF2": 1.0, "RPBE": 1.0}, "outcome": "A trap lies on the path, out of which the atom has to climb about 6.7 eV in r²SCAN+rVV10, more than the barrier from above.", "energies": {"barrier_from_above_eV": {"r²SCAN+rVV10": 6.55, "HSE06+rVV10": 6.3, "rev-vdW-DF2": 6.64, "RPBE": 7.28}, "barrier_from_below_eV": {"r²SCAN+rVV10": 6.8, "HSE06+rVV10": 6.51, "rev-vdW-DF2": 6.89, "RPBE": 7.67}, "binding_energy_eV": {"r²SCAN+rVV10": 0.96, "HSE06+rVV10": 0.73, "rev-vdW-DF2": 0.81, "RPBE": 0.25}, "top_over_the_free_atom_eV": {"r²SCAN+rVV10": 5.84, "HSE06+rVV10": 5.78, "rev-vdW-DF2": 6.08, "RPBE": 7.42}, "deepest_minimum_over_the_solid_metal_eV": {"r²SCAN+rVV10": 2.85}, "top_over_the_solid_metal_eV": {"r²SCAN+rVV10": 9.65}, "deepest_minimum_over_an_adatom_on_the_perfect_sheet_eV": {"r²SCAN+rVV10": 0.0, "HSE06+rVV10": 0.0, "rev-vdW-DF2": 0.01, "RPBE": 0.01}, "top_over_an_adatom_on_the_perfect_sheet_eV": {"r²SCAN+rVV10": 6.8, "HSE06+rVV10": 6.51, "rev-vdW-DF2": 6.9, "RPBE": 7.68}}, "agreement": {"barrier_from_above": "The 4 functionals span 0.98 eV (15% of r²SCAN+rVV10's value), and agree on the sign.", "binding_energy": "The 4 functionals span 0.71 eV (74% of r²SCAN+rVV10's value), and agree on the sign.", "top_over_the_free_atom": "The 4 functionals span 1.64 eV (28% of r²SCAN+rVV10's value), and agree on the sign."}, "landing_from_above": {"height_A": 3.43, "nearest_neighbours_A": {"O": [2.34]}, "guest_hirshfeld_moment_muB": 0.72, "guest_bader_charge_e": 0.02, "largest_move_of_a_sheet_atom_A": 0.02, "cell_moment_muB": {"r²SCAN+rVV10": 1.0, "HSE06+rVV10": 1.0, "rev-vdW-DF2": 1.0, "RPBE": 1.0}, "highest_filled_and_lowest_empty_level_from_the_upper_vacuum_eV": {"r²SCAN+rVV10": [-5.48, -4.6], "HSE06+rVV10": [-5.5, -4.26]}}, "landing_from_below": {"height_A": -3.86, "nearest_neighbours_A": {"S": [2.32]}, "guest_hirshfeld_moment_muB": 0.68, "guest_bader_charge_e": -0.08, "largest_move_of_a_sheet_atom_A": 0.03, "cell_moment_muB": {"r²SCAN+rVV10": 1.0, "HSE06+rVV10": 1.0, "rev-vdW-DF2": 1.0, "RPBE": 1.0}, "highest_filled_and_lowest_empty_level_from_the_upper_vacuum_eV": {"r²SCAN+rVV10": [-5.1, -4.2], "HSE06+rVV10": [-5.11, -3.95]}}, "top_of_the_path": {"height_A": -0.13, "nearest_neighbours_A": {"S": [2.33, 2.39], "W": [2.41, 2.64, 2.72, 3.09]}, "guest_hirshfeld_moment_muB": 0.08, "guest_bader_charge_e": -0.24, "sheet_bonds_opened": ["S–W from 2.41 to 4.26 Å", "S–W from 2.40 to 4.37 Å"], "sheet_bonds_made": ["S–W from 3.91 to 2.52 Å", "S–W from 3.93 to 2.51 Å"], "largest_move_of_a_sheet_atom_A": 1.5, "cell_moment_muB": {"r²SCAN+rVV10": 1.0, "HSE06+rVV10": 1.0, "rev-vdW-DF2": 1.0, "RPBE": 1.0}, "highest_filled_and_lowest_empty_level_from_the_upper_vacuum_eV": {"r²SCAN+rVV10": [-5.19, -4.78], "HSE06+rVV10": [-5.45, -4.66]}, "energy_of_bending_the_sheet_alone_eV": 8.5}, "path": {"about": "From above to below, in r²SCAN+rVV10, without the finer mesh. Energies count from the landing from above, and the images' include the smearing's entropy.", "steps": [{"minimum_eV": 0.0, "height_A": 3.43, "nearest_neighbours_A": {"O": [2.34]}}, {"hop": "not climbed, as it looked far lower than the highest"}, {"minimum_eV": -0.24, "height_A": 3.83, "nearest_neighbours_A": {"S": [2.33]}}, {"hop": "climbed", "top_eV": 6.48, "images_height_A": [3.83, 3.53, 2.34, 1.14, -0.13, -1.16, -2.07, -3.42, -3.86], "images_eV": [-0.24, -0.08, 1.92, 5.66, 6.48, 5.89, 2.65, 0.05, -0.25], "images_cell_moment_muB": [1.0, 1.0, 1.0, 1.0, 1.0, 1.0, 1.0, 1.0, 1.0]}, {"minimum_eV": -0.25, "height_A": -3.86, "nearest_neighbours_A": {"S": [2.32]}}], "crosses_this_far_from_the_axis_A": 2.5, "higher_paths_tops_eV": [6.72, 6.89]}, "structures": {"about": "Cartesian positions in Å, from r²SCAN+rVV10, of the guest and of 24 of the sheet's atoms about its way.", "cell": [[14.265, 8.236, 0.0], [-14.265, 8.236, 0.0], [0.0, 0.0, 17.0]], "empty": ["W 3.15 -1.82 -0.02", "W 1.52 0.88 -0.08", "S 3.10 0.01 1.53", "S 3.17 0.01 -1.59", "W -1.52 0.88 -0.08", "O 0.00 0.00 1.01", "S 0.00 0.00 -1.73", "S -1.55 2.68 1.53", "S -1.60 2.74 -1.59", "S 1.55 2.68 1.53", "S 1.60 2.74 -1.59", "W -1.58 -4.56 0.00", "S 0.00 -5.48 1.57", "S 0.00 -5.50 -1.55", "W -3.15 -1.82 -0.02", "S -1.54 -2.68 1.53", "S -1.57 -2.75 -1.59", "W 1.58 -4.56 0.00", "W 0.00 -1.76 -0.08", "S 1.54 -2.68 1.53", "S 1.57 -2.75 -1.59", "S -4.73 -2.73 1.56", "S -3.10 0.01 1.53", "S -3.17 0.01 -1.59"], "landing_from_above": ["Au -0.01 -0.02 3.35", "W 3.15 -1.82 -0.02", "W 1.53 0.88 -0.09", "S 3.09 0.01 1.53", "S 3.18 0.01 -1.60", "W -1.53 0.88 -0.09", "O 0.00 0.00 1.01", "S 0.00 0.00 -1.73", "S -1.55 2.67 1.53", "S -1.60 2.75 -1.60", "S 1.55 2.67 1.53", "S 1.60 2.75 -1.60", "W -1.58 -4.56 0.00", "S 0.00 -5.47 1.57", "S 0.00 -5.50 -1.55", "W -3.15 -1.82 -0.02", "S -1.54 -2.68 1.53", "S -1.58 -2.76 -1.60", "W 1.58 -4.56 0.00", "W 0.00 -1.77 -0.09", "S 1.54 -2.68 1.53", "S 1.58 -2.76 -1.60", "S -4.72 -2.73 1.56", "S -3.09 0.01 1.53", "S -3.18 0.01 -1.60"], "landing_from_below": ["Au -1.51 -2.83 -3.87", "W 3.15 -1.82 -0.02", "W 1.52 0.88 -0.08", "S 3.10 0.01 1.53", "S 3.17 0.01 -1.59", "W -1.52 0.88 -0.08", "O 0.00 0.00 1.01", "S 0.00 0.00 -1.73", "S -1.55 2.68 1.53", "S -1.60 2.74 -1.59", "S 1.55 2.68 1.53", "S 1.60 2.74 -1.59", "W -1.57 -4.57 0.01", "S 0.00 -5.48 1.58", "S 0.00 -5.50 -1.55", "W -3.16 -1.82 -0.02", "S -1.54 -2.68 1.54", "S -1.57 -2.75 -1.56", "W 1.57 -4.56 0.00", "W 0.01 -1.76 -0.07", "S 1.55 -2.68 1.54", "S 1.57 -2.75 -1.59", "S -4.73 -2.73 1.57", "S -3.10 0.01 1.54", "S -3.17 0.01 -1.59"], "top_of_the_path": ["Au -0.61 -2.46 -0.19", "W 3.48 -2.05 0.00", "W 1.59 1.48 -0.15", "S 2.99 -0.01 1.45", "S 3.11 -0.03 -1.55", "W -1.42 0.94 -0.10", "O 0.19 0.44 1.00", "S 0.17 0.38 -1.82", "S -1.51 2.72 1.50", "S -1.58 2.80 -1.60", "S 1.57 3.01 1.61", "S 1.63 3.15 -1.74", "W -1.86 -4.79 -0.02", "S -0.08 -5.48 1.53", "S -0.06 -5.51 -1.53", "W -3.29 -1.99 -0.05", "S -1.96 -3.07 1.68", "S -2.10 -3.15 -1.84", "W 1.61 -4.61 0.01", "W 1.24 -0.92 -0.12", "S 1.69 -2.70 1.55", "S 1.77 -2.77 -1.60", "S -4.86 -2.82 1.56", "S -2.98 -0.10 1.48", "S -3.08 -0.09 -1.57"]}, "run_times": ["relaxation with r²SCAN+rVV10 in our DFT code (3 atoms): 5 s on 8 vCPUs (AMD EPYC).", "starting structures, relaxed by the learned potential PET-MAD-S 1.6 (81 atoms): 51 s on 4 vCPUs (AMD EPYC).", "r²SCAN+rVV10 relaxations in our DFT code, with searches for lower electronic states, 12 runs (81 to 82 atoms): 87 to 385 s each on 16 vCPUs (AMD EPYC).", "a search for resting places and paths, by the learned potential PET-MAD-S 1.6 (82 atoms): 1,057 s on 8 vCPUs (AMD EPYC).", "r²SCAN+rVV10 climbing elastic band in our DFT code, with a search for lower electronic states at its top, 3 runs (82 atoms): 2,277 to 2,626 s each on 16 vCPUs (AMD EPYC).", "single points in our DFT code, with searches for lower electronic states, by r²SCAN+rVV10, rev-vdW-DF2, RPBE, 7 runs (1 to 82 atoms): 37 to 835 s each on 16 vCPUs (AMD EPYC, AMD EPYC 9755, Intel Xeon).", "HSE06+rVV10 single point in our DFT code, started from r²SCAN+rVV10's, with searches for lower electronic states, 5 runs (1 to 82 atoms): 15 to 34 s each on one H200.", "single points in our DFT code, with searches for lower electronic states, by r²SCAN+rVV10 (81 atoms): 225 s on 16 vCPUs (AMD EPYC).", "r²SCAN+rVV10 relaxation of the solid metal in our DFT code (1 atoms): 9 s on 8 vCPUs (AMD EPYC)."]}